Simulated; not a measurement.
{"subject": "GaN with Sb on 1.39% of the N sites (6.1×10²⁰ cm⁻³)", "series": ["Dopants on 1.39% of the N sites of GaN (6.1×10²⁰ cm⁻³)", "Sb on N in GaN"], "host": {"name": "GaN", "space_group": "P6_3mc", "conventional_vectors_ang": {"a": [1.592, 2.757, 0.0], "b": [1.592, -2.757, 0.0], "c": [0.0, 0.0, -5.184]}, "about": "Its lattice was relaxed beforehand in our DFT code, with r²SCAN.", "conduction_edge_at": "Γ", "valence_edge_at": "Γ"}, "cell": {"about": "One neutral dopant in a periodic cell with the undoped lattice, so the dopants form an ordered array, all of them substitutional, with no pairs, clusters or compensating defects. It doesn't show whether so much can be dissolved, or how much of it would be active in a real sample. In particular, one neutral dopant can't form a negative DX centre by taking another's electron.", "formula": "Ga72N71Sb", "nearest_dopants_apart_ang": 11.0, "vectors_ang": [[0.0, 11.029, 0.0], [-9.552, 5.515, 0.0], [0.0, 0.0, 15.553]]}, "structure": {"method": "r²SCAN in VASP 6.6.1 (our patched build), on a k-mesh of 3×3×3, through Γ, with our own optimiser. PBEsol first relaxed 6 starts with no symmetry in a cell of 72 atoms: the dopant on its site, with its neighbours moved out or in, with a bond broken in either of two ways, and shaken. r²SCAN then relaxed the lowest few there, each with the symmetry that it nearly had, and the best once more with no symmetry and a bond stretched. The lowest, and up to three others that might be lower at this concentration, were then relaxed in this cell. A form with less symmetry is taken only if it's lower by about 0.03 eV. In r²SCAN, a dopant whose valence differs from the replaced atom's began with a moment, and unless one is given lost it, or was lower without it. A hybrid's own relaxation, which wasn't run, might trap a carrier that this leaves free.", "site": "N site, beside 4 Ga", "point_group": "3m", "keeps_the_site's_symmetry": true, "dopant's_move_ang": 0.06, "bonds_ang": ["Ga 2.368", "Ga 2.368", "Ga 2.368", "Ga 2.377"], "the_replaced_atom's_bonds_ang": ["Ga 1.946", "Ga 1.946", "Ga 1.946", "Ga 1.954"], "atoms_near_the_dopant_ang": ["Sb 0.000 0.000 0.000", "Ga -1.915 -1.105 0.846", "Ga 1.915 -1.106 0.846", "Ga 0.000 2.211 0.846", "Ga 0.000 0.000 -2.377", "Ga 0.000 0.000 3.249", "N 0.000 1.920 -2.672", "N -1.662 -0.960 -2.672", "N 1.662 -0.960 -2.672", "N -1.638 2.872 0.059", "N 3.307 -0.017 0.059", "N 1.639 2.872 0.059", "N -1.668 -2.855 0.059", "N -3.307 -0.017 0.059", "N 1.668 -2.855 0.059", "N 0.000 1.913 2.763", "N -1.657 -0.956 2.763", "N 1.656 -0.956 2.763", "Ga -1.576 2.767 -1.903", "Ga 3.155 1.822 0.702", "Ga 3.184 -0.018 -1.903", "Ga 1.576 2.767 -1.903", "Ga 0.000 -3.643 0.702", "Ga -1.608 -2.749 -1.903", "Ga -3.155 1.822 0.702", "Ga -3.184 -0.018 -1.903", "Ga 1.608 -2.749 -1.903"]}, "lattice_strain": {"method": "r²SCAN in VASP 6.6.1 (our patched build): the doped cell's stress, less the undoped cell's and corrected for the plane waves' cutoff and the forces left on its atoms, over the host's stiffness. This is the strain that would free the cell, to first order, averaged over the dopant's orientations. It includes the free carriers' own effect. The bands below are at the undoped lattice, and the gap's further change is the undoped host's under this strain, in r²SCAN.", "known_error": "Against measured lattices, for 17 dopants in Si, Ge, diamond, GaAs, GaSb and two oxides, the median error in the strain over the dopants' density was 0.25 Å³, or 9%, with every sign right, which passed our check. In those oxides, Nb's in SrTiO₃ was 1% too large, and Sn's in In₂O₃ 37% too small. It has no layered host.", "mean_linear_strain_percent": 0.491, "by_axis_percent": {"across c": 0.471, "along c": 0.531}, "linear_strain_over_the_dopants'_density_ang3": 8.05, "gap's_further_change_eV": -0.104}, "bands": {"method": "Each method is a self-consistent run in VASP 6.6.1 (our patched build) on the structure above, with a Gaussian smearing of 0.08 eV and no spin–orbit coupling. Our own script unfolds its orbitals by projecting them on the host's Bloch states. A doped cell's band edge is where most of the weight of the host's edge state has gone, so the dopant's own states may lie in the gap beyond it. Where the dopant splits degenerate states, an edge or valley is the mean of those that fold onto one k-point of the cell. Changes are from the same cell with no dopant, and an edge's own shift is against the mean potential at the cores of the host's atoms beyond the dopant's neighbours. A share on an atom is that of the weight within all the atoms' spheres. Carriers count as free where over half of their orbital (or 35%, if that gives a whole number of them) lies on the host's few states nearest the edge, or nearly all on its nearest dozen, and the edge itself holds some. Two filled orbitals that share one such state evenly count as one. The plane waves reach 430 eV, with the PAW files Ga_d_GW, N_GW and Sb_GW. The array folds host states near the conduction edge onto each other, and the dopant's self-consistent potential mixes them. The scattering potential is the root-mean-square matrix element between those that first become nearly level, about 0.65 eV from the edge and 0.40 Å⁻¹ apart, times the cell's volume. Where a second band is nearly level at the same wavevector, the mean includes the element with it too, which may be zero by symmetry. In the Born approximation the rate of scattering between them goes as its square. It isn't a mobility, and says nothing of scattering between other states. It's left out where the dopant mixes them strongly with further levels. Levels are from the doped cell's valence edge, and their ranges are over the k-points that were run. The dopant's own are the states with over a quarter of their weight on it, within the energies that were looked at.", "known_error": "For 11 isovalent dopants in tetrahedral hosts and In₂O₃, HSE06's change of gap, with the lattice free, always had the measured sign, and a median error of 0.02 eV, or 18% (15 to 34% in the meta-GGAs). It missed our check on the differences between one host's dopants. In our tests on F in ZnO and Al in Si, a cutoff of 620 eV with finer grids moved the meta-GGAs' change of gap, Fermi level and mass by at most 1%. For Al in 54 atoms of Si, a finer k-mesh moved HSE06's by 3%, 1% and under 1%. The array's shape matters. For 147 dopants in two shapes of cell, scaled to one concentration, r²SCAN's change of gap differed by a median of 0.012 eV (28% of it), and for one in ten by over 0.04 eV, or more than its own size. ", "r²SCAN, a meta-GGA": {"k_mesh": "3×3×3, through Γ", "spin": "It was run without spin.", "outcome": "It gives no free carriers.", "undoped_gap_eV": 2.326, "gap_change_eV": 0.132, "conduction_edge": {"shift_eV": 0.028, "weight_kept_percent": 96, "on_the_dopant_percent": 0.5}, "valence_edge": {"shift_eV": -0.105, "weight_kept_percent": 82, "on_the_dopant_percent": 1.6, "split_between": [{"shift_eV": -0.085, "weight_percent": 77}, {"shift_eV": 0.718, "weight_percent": 15}]}, "gap_between_the_cell's_filled_and_empty_bands_at_the_k_points_run_eV": 1.635, "conduction_band_at_the_level_that_one_electron_for_each_dopant_would_reach": {"slope_over_the_undoped_band's": 0.99, "with_only_the_seven_nearest_put_down_to_the_array": 0.99, "with_the_array's_own_slowing": 0.98, "weight_kept_percent": 95, "on_the_dopant_percent": 0.7, "mostly_in_its_shell": "p", "on_the_replaced_atom_when_undoped_percent": 0.9}, "scattering_potential_for_electrons_eV_ang3": 49.0, "impurity_bands_in_the_gap": [{"mean_eV": 0.71, "range_eV": [0.59, 0.82], "filled_percent": 100, "on_the_dopant_percent": 36, "on_its_neighbours_percent": 16, "can_hold_electrons": 6}], "dopant's_own_levels": [{"shell": "p", "lies": "in the gap", "mean_eV": 0.71, "range_eV": [0.61, 0.82], "filled_percent": 100, "on_the_dopant_percent": 36}], "energies_looked_at_eV": [-1.1, 6.0], "notes": ["The cell's own gap is narrower than that between these edges, since other states lie between them."]}, "TASK, a meta-GGA made for band gaps": {"k_mesh": "3×3×3, through Γ", "spin": "It was run without spin.", "outcome": "It gives no free carriers.", "undoped_gap_eV": 2.982, "gap_change_eV": 0.127, "conduction_edge": {"shift_eV": 0.021, "weight_kept_percent": 96, "on_the_dopant_percent": 0.5}, "valence_edge": {"shift_eV": -0.106, "weight_kept_percent": 82, "on_the_dopant_percent": 1.6, "split_between": [{"shift_eV": -0.087, "weight_percent": 78}, {"shift_eV": 0.777, "weight_percent": 15}]}, "gap_between_the_cell's_filled_and_empty_bands_at_the_k_points_run_eV": 2.227, "conduction_band_at_the_level_that_one_electron_for_each_dopant_would_reach": {"slope_over_the_undoped_band's": 0.99, "with_only_the_seven_nearest_put_down_to_the_array": 0.99, "with_the_array's_own_slowing": 0.99, "weight_kept_percent": 95, "on_the_dopant_percent": 0.6, "mostly_in_its_shell": "p", "on_the_replaced_atom_when_undoped_percent": 0.9}, "scattering_potential_for_electrons_eV_ang3": 57.0, "impurity_bands_in_the_gap": [{"mean_eV": 0.77, "range_eV": [0.66, 0.88], "filled_percent": 100, "on_the_dopant_percent": 36, "on_its_neighbours_percent": 16, "can_hold_electrons": 6}], "dopant's_own_levels": [{"shell": "p", "lies": "in the gap", "mean_eV": 0.77, "range_eV": [0.67, 0.88], "filled_percent": 100, "on_the_dopant_percent": 37}], "energies_looked_at_eV": [-1.2, 6.6], "notes": ["The cell's own gap is narrower than that between these edges, since other states lie between them."]}, "LAK, a meta-GGA made for gaps and bonding": {"k_mesh": "3×3×3, through Γ", "spin": "It was run without spin.", "outcome": "It gives no free carriers.", "undoped_gap_eV": 2.699, "gap_change_eV": 0.127, "conduction_edge": {"shift_eV": 0.027, "weight_kept_percent": 96, "on_the_dopant_percent": 0.5}, "valence_edge": {"shift_eV": -0.101, "weight_kept_percent": 83, "on_the_dopant_percent": 1.5, "split_between": [{"shift_eV": -0.082, "weight_percent": 78}, {"shift_eV": 0.769, "weight_percent": 14}]}, "gap_between_the_cell's_filled_and_empty_bands_at_the_k_points_run_eV": 1.957, "conduction_band_at_the_level_that_one_electron_for_each_dopant_would_reach": {"slope_over_the_undoped_band's": 0.99, "with_only_the_seven_nearest_put_down_to_the_array": 0.99, "with_the_array's_own_slowing": 0.98, "weight_kept_percent": 95, "on_the_dopant_percent": 0.7, "mostly_in_its_shell": "p", "on_the_replaced_atom_when_undoped_percent": 0.9}, "scattering_potential_for_electrons_eV_ang3": 51.0, "impurity_bands_in_the_gap": [{"mean_eV": 0.76, "range_eV": [0.65, 0.87], "filled_percent": 100, "on_the_dopant_percent": 37, "on_its_neighbours_percent": 17, "can_hold_electrons": 6}], "dopant's_own_levels": [{"shell": "p", "lies": "in the gap", "mean_eV": 0.76, "range_eV": [0.66, 0.87], "filled_percent": 100, "on_the_dopant_percent": 37}], "energies_looked_at_eV": [-1.1, 6.3], "notes": ["The cell's own gap is narrower than that between these edges, since other states lie between them."]}, "no_result": {"HSE06": "It wasn't run in this cell."}, "agreement": "The methods agree on the number of free carriers. At the undoped lattice the gap widens in r²SCAN, TASK and LAK."}, "run_times": ["PBEsol relaxation of a doped cell in VASP, 6 runs (72 atoms): 280 to 503 s each on 8 vCPUs (AMD EPYC).", "r²SCAN relaxation of a doped cell in VASP, 3 runs (72 to 144 atoms): 1,277 to 7,373 s each on 32 vCPUs (AMD EPYC).", "r²SCAN bands of the doped cell in VASP (144 atoms): 3,841 s on 32 vCPUs (AMD EPYC).", "r²SCAN bands of the undoped cell in VASP (144 atoms): 2,691 s on 32 vCPUs (AMD EPYC).", "TASK bands of the doped cell in VASP (144 atoms): 2,626 s on 32 vCPUs (AMD EPYC).", "TASK bands of the undoped cell in VASP (144 atoms): 1,520 s on 32 vCPUs (AMD EPYC).", "LAK bands of the doped cell in VASP (144 atoms): 2,505 s on 32 vCPUs (AMD EPYC).", "LAK bands of the undoped cell in VASP (144 atoms): 2,446 s on 32 vCPUs (AMD EPYC).", "r²SCAN stress of the doped cell in VASP (144 atoms): 4,126 s on 32 vCPUs (AMD EPYC).", "r²SCAN stress of the undoped cell in VASP (144 atoms): 1,853 s on 32 vCPUs (AMD EPYC)."]}